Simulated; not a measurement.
{"formula": "Hf2AgC", "space_group": "Cmcm", "property": "relaxed structure and formation energy", "method": {"name": "r²SCAN", "program": "dft", "known_error": "On alloys and other crystals with few anions or none in our tests, it missed measured formation enthalpies by 0.05 eV per atom and volumes by 1.5% on average. Its competing phases and elements may have used any of our builds. Put on one zero, their energies agreed within 0.13 meV per atom in nine of ten, but about one magnetic run in fifty ended in another state."}, "notes": ["A learned potential took the relaxation's first steps, and DFT finished it. No distortion of lower symmetry was looked for, except any that an order of spins or orbitals brings, so the crystal may be unstable against one.", "The values with spin–orbit coupling rest on a further run, with no atom moved. All the others leave it out.", "The hull is built from a list of measured and predicted phases of these elements, in the same method. Most of those were relaxed by a learned potential and then loosely by DFT, which in a few left the potential's cell as it was.", "In our tests the cohesive energies of 22 transition metals missed by 0.4 eV per atom on average, and a compound carries its elements' errors in proportion.", "The states at the Fermi level are averaged over about 0.1 eV.", "A label such as Hf1 counts that element's sites, in the structure's order.", "The formation energy is relative to hcp Hf, fcc Ag and graphite.", "Our list of phases has no other structure of this formula, so none was compared."], "values": {"formation_energy_eV_per_atom": -0.586, "energy_above_hull_meV_per_atom": 30, "cohesive_energy_eV_per_atom": 6.39, "band_gap_eV": 0.0, "states_at_fermi_level_per_eV_per_atom": 0.49, "unenhanced_sommerfeld_coefficient_mJ_per_K2_per_mol_of_atoms": 1.15, "density_g_per_cm3": 12.22, "volume_Å3_per_atom": 16.2, "magnetic_order": "none", "formation_energy_with_spin_orbit_eV_per_atom": -0.587, "band_gap_with_spin_orbit_eV": 0.0, "states_at_fermi_level_with_spin_orbit_per_eV_per_atom": 0.48, "dimensions_of_bonding": 3, "is_polar": false, "nearest_neighbours_Å": {"Hf–C": 2.24, "Ag–Ag": 2.75}, "neighbours": {"Hf1": "2 C at 2.24 Å (92° apart), 6 Ag (4 at 3.04 and 2 at 3.08 Å) and 7 Hf (1 at 3.15, 2 at 3.23 and 4 at 3.34 Å)", "Hf2": "4 C (2 at 2.27 and 2 at 2.32 Å), 1 Ag at 2.91 Å and 11 Hf at 3.13 to 3.34 Å", "Ag": "4 Ag (2 at 2.75 and 2 at 3.23 Å) and 7 Hf (1 at 2.91, 4 at 3.04 and 2 at 3.08 Å)", "C": "6 Hf (2 at 2.24, 2 at 2.27 and 2 at 2.32 Å) [CHf₆ octahedron, angles 86 to 94°]"}, "lowest_mixture_of_other_formulas": [{"formula": "Hf6C5", "space_group": "C2/m", "share_of_atoms": 0.55, "formation_energy_eV_per_atom": -1.04, "structure_is_from": "Alexandria"}, {"formula": "HfAg", "space_group": "P4/nmm", "share_of_atoms": 0.4, "formation_energy_eV_per_atom": -0.11, "structure_is_from": "the Materials Project"}, {"formula": "Ag", "share_of_atoms": 0.05}], "energy_above_that_mixture_meV_per_atom": 30}, "structure": {"cell": {"a": 3.228, "b": 17.372, "c": 4.624}, "sites": [["Hf", "4c", 0, 0.1079, 0.25], ["Hf", "4c", 0, 0.2894, 0.25], ["Ag", "4c", 0, 0.4569, 0.25], ["C", "4c", 0, 0.6973, 0.25]], "relaxed_in": "r²SCAN", "before_relaxation": {"source": "a calculated one from the Alexandria database", "space_group": "Cmcm", "cell": {"a": 3.238, "b": 17.536, "c": 4.642}, "sites": [["Hf", "4c", 0, 0.1091, 0.25], ["Hf", "4c", 0, 0.2889, 0.25], ["Ag", "4c", 0, 0.4559, 0.25], ["C", "4c", 0, 0.6977, 0.25]]}}, "notes_on_the_results": {"notes": ["Through its 2 C, Hf1 shares an edge with 1 Hf, and corners with 8 Hf (Hf–C–Hf 92 to 179°). Through its 4 C, Hf2 shares edges with 5 Hf, and corners with 10 Hf (Hf–C–Hf 91 to 179°). That count leaves out Ag.", "No lower state came from starting with parallel or opposed spins."]}, "run_times": {"relaxation_and_ground_state": ["The learned potential PET-MAD, first guess at the structure, which DFT may not use (8 atoms): 14 s on 4 vCPUs (AMD EPYC).", "r²SCAN single point, 9 runs (8 atoms): from 13 s (336 k-points, light settings) to 38 s (336 k-points, spin-polarised, light settings) on 4 vCPUs (AMD EPYC), summing to 3.7 min.", "r²SCAN single point, 2 runs (16 atoms, 168 k-points, spin-polarised, light settings): 23 to 30 s each on 16 vCPUs (AMD EPYC).", "r²SCAN relaxation (8 atoms, 336 k-points, 5 steps): 11 s on 16 vCPUs (AMD EPYC).", "r²SCAN single point with band energies (8 atoms, 384 k-points, bands at 292 k-points): 15 s on 16 vCPUs (AMD EPYC).", "r²SCAN single point with density of states (8 atoms, 189 k-points, 1,512-point k-mesh for the density of states): 10 s on 16 vCPUs (AMD EPYC).", "r²SCAN+SOC single point with density of states (8 atoms, 189 k-points, 1,512-point k-mesh for the density of states): 31 s on 16 vCPUs (AMD EPYC).", "Together these used 48 vCPU-minutes."]}}